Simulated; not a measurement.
{"formula": "Zr4IrPd3", "space_group": "Pm", "property": "electric field gradients and quadrupole couplings", "method": {"name": "r²SCAN", "program": "our DFT code", "known_error": "These runs use's own PAW data, which differ from the ground state's."}, "notes": ["The gradients are for atoms at rest. Vzz is the tensor's principal value of largest size. A coupling is the size of eQVzz/h, for the isotope's tabulated quadrupole moment Q (Stone, IAEA, INDC(NDS)-0833, 2021). A site's number counts its element's sites in the structure's order.", "Spin–orbit coupling is left out, which can move the gradients at and beside Ir. In our tests it moved some heavy elements' by next to nothing, and Bi's in Bi₂Se₃ by over half."], "caution": "Some of these results are doubtful; see the notes after them.", "values": {"sites": {"Zr1": {"Vzz_1e21_V_per_m2": -6.46, "asymmetry": 0.56, "isotope": "91Zr", "quadrupole_coupling_size_MHz": 27.5, "highest_NQR_line_MHz": 7.82}, "Zr2": {"Vzz_1e21_V_per_m2": 7.24, "asymmetry": 0.93, "isotope": "91Zr", "quadrupole_coupling_size_MHz": 30.8, "highest_NQR_line_MHz": 8.24}, "Zr3": {"Vzz_1e21_V_per_m2": 5.14, "asymmetry": 0.26, "isotope": "91Zr", "quadrupole_coupling_size_MHz": 21.9, "highest_NQR_line_MHz": 6.48}, "Zr4": {"Vzz_1e21_V_per_m2": 7.53, "asymmetry": 0.36, "isotope": "91Zr", "quadrupole_coupling_size_MHz": 32.1, "highest_NQR_line_MHz": 9.39}, "Ir": {"Vzz_1e21_V_per_m2": 21.7, "asymmetry": 0.07, "Vzz_axis": "at 85° to its shortest bond (to Zr)", "isotope": "191Ir", "quadrupole_coupling_size_MHz": 429, "highest_NQR_line_MHz": 215}, "Pd1": {"Vzz_1e21_V_per_m2": 5.53, "asymmetry": 0.42, "isotope": "105Pd", "quadrupole_coupling_size_MHz": 88.3, "highest_NQR_line_MHz": 25.6}, "Pd2": {"Vzz_1e21_V_per_m2": 7.6, "asymmetry": 0.11, "isotope": "105Pd", "quadrupole_coupling_size_MHz": 121, "highest_NQR_line_MHz": 36.3}, "Pd3": {"Vzz_1e21_V_per_m2": 7.48, "asymmetry": 0.2, "isotope": "105Pd", "quadrupole_coupling_size_MHz": 119, "highest_NQR_line_MHz": 35.5}}}, "structure": {"cell": {"a": 5.421, "b": 4.404, "c": 6.323, "beta": 89.33}, "sites": [["Zr", "1a", 0, 0, 0], ["Zr", "1a", 0.2298, 0, 0.4976], ["Zr", "1b", 0.5115, 0.5, 0.8621], ["Zr", "1b", 0.7106, 0.5, 0.3446], ["Ir", "1a", 0.5234, 0, 0.1315], ["Pd", "1a", 0.7123, 0, 0.6279], ["Pd", "1b", 0.023, 0.5, 0.7126], ["Pd", "1b", 0.197, 0.5, 0.2244]], "relaxed_in": "r²SCAN", "starting_structure": "a guess, made by putting other elements into another crystal's structure, and relaxing or resizing it with learned potentials"}, "ground_state": {"method": "r²SCAN", "program": "our DFT code", "energy_above_hull_meV_per_atom": 0, "magnetic_order": "none"}, "notes_on_the_results": {"notes": ["By Löwdin's projections in our DFT code, Ir's d orbitals hold 8.00 electrons, and dxy + dx²−y² − (dxz + dyz)/2 − dz² is −0.05, with z along the axis of Vzz. These counts move charge from anions to cations, so they compare only between sites with like neighbours, and to about 0.03 electron. A positive imbalance makes Vzz more positive, but uneven p orbitals, which aren't counted, often outweigh it.", "The gradient at Pd1, Pd2 and Pd3 is what is left of large parts that cancel. In our repeats of gradients over 0.3 × 10²¹ V/m² that passed our other checks, our DFT code's and VASP's sizes differed by over a quarter at 3 of 36 sites of Pd.", "The gradient at Ir is less sure than the known error says.", "At Zr1, Zr2, Zr3, Zr4, Pd1, Pd2 and Pd3, a coarser mesh of k-points may change the gradient by up to a quarter, or by 0.04 × 10²¹ V/m² where it is small.", "Where the asymmetry is near 1, Vzz's sign and axis say little."]}, "run_times": {"this_property": ["Our DFT code, r²SCAN single point with electric field gradients (8 atoms, 2,574 k-points): 76 s on 16 vCPUs (Intel Xeon).", "Our DFT code, r²SCAN single point with electric field gradients on a coarser k-mesh as a check (8 atoms, 1,200 k-points): 3.7 min on 4 vCPUs (Intel Xeon).", "Our DFT code, r²SCAN single point (8 atoms, 560 k-points): 22 s on 16 vCPUs (AMD EPYC).", "Together these used 41 vCPU-minutes."]}}